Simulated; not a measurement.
{"formula": "AgInCr4S8", "space_group": "F-43m", "property": "Raman spectrum", "method": {"name": "harmonic modes at Γ, from force constants by displacements in r²SCAN", "program": "The DFT code, with our own scripts for the modes and their symmetries", "known_error": "In our tests on 11 magnets with a gap, ten of them with a U, half of 62 measured Raman lines were met within 1.2%, and nine in ten within 3.8%."}, "notes": ["Only a few kinds of bond are examined in naming a mode's motion, so it may also stretch others.", "Scattering by magnons is left out.", "The remaining notes are on the crystal's structure and ground state.", "r²SCAN can choose the wrong magnetic order, or give one to a crystal that really has none."], "caution": "The crystal's structure or ground state is in some doubt; see the notes after the results.", "values": {"lines_allowed_by_symmetry": 13, "strongest_line_cm-1": null, "strongest_line_percent_of_area": null, "strongest_line_efficiency_1e-9_per_cm_per_sr": null, "total_efficiency_1e-9_per_cm_per_sr": null, "lines": [{"frequency_cm-1": 88, "symmetry": "T2", "kinetic_energy_and_motion": "Ag 76%"}, {"frequency_cm-1": 111, "symmetry": "T2", "kinetic_energy_and_motion": "In 57%, S 22%, Cr 20%"}, {"frequency_cm-1": 204, "symmetry": "E", "kinetic_energy_and_motion": "Cr 77%, S 23%"}, {"frequency_cm-1": 234, "symmetry": "T2", "kinetic_energy_and_motion": "Cr 53%, S 38%"}, {"frequency_cm-1": 245, "symmetry": "E", "kinetic_energy_and_motion": "S 100%"}, {"frequency_cm-1": 276, "symmetry": "T2", "kinetic_energy_and_motion": "S 79%, Cr 16%; stretches Cr–S"}, {"frequency_cm-1": 301, "symmetry": "E", "kinetic_energy_and_motion": "S 77%, Cr 23%; stretches Cr–S"}, {"frequency_cm-1": 303, "symmetry": "A1", "kinetic_energy_and_motion": "Cr 86%"}, {"frequency_cm-1": 320, "symmetry": "T2", "kinetic_energy_and_motion": "S 58%, Cr 41%; stretches Cr–S"}, {"frequency_cm-1": 343, "symmetry": "T2", "kinetic_energy_and_motion": "S 89%; stretches In–S and Cr–S"}, {"frequency_cm-1": 367, "symmetry": "T2", "kinetic_energy_and_motion": "S 66%, Cr 33%; stretches Cr–S"}, {"frequency_cm-1": 375, "symmetry": "A1", "kinetic_energy_and_motion": "S 90%; stretches Cr–S"}, {"frequency_cm-1": 384, "symmetry": "A1", "kinetic_energy_and_motion": "S 96%"}], "optical_modes_by_where_symmetry_allows_them": {"Raman": "3A1 + 3E", "Raman and infrared": "7T2", "neither Raman nor infrared": "3T1"}}, "structure": {"cell": {"a": 10.245}, "sites": [["Ag", "4a", 0, 0, 0], ["In", "4c", 0.25, 0.25, 0.25], ["Cr", "16e", 0.6291, 0.6291, 0.6291], ["S", "16e", 0.3891, 0.3891, 0.3891], ["S", "16e", 0.8606, 0.8606, 0.8606]], "relaxed_in": "r²SCAN", "starting_structure": "a calculated one from the Materials Project"}, "ground_state": {"method": "r²SCAN", "program": "dft", "energy_above_hull_meV_per_atom": 0, "magnetic_order": "ferromagnetic"}, "notes_on_the_results": {"notes": ["The lines' areas aren't calculated. The DFT code gives a magnet's only in a GGA, and in PBEsol without a U this one has no gap, or almost none.", "A separate calculation of its harmonic spectrum, by frozen waves, found no imaginary mode at its own wavevectors.", "The remaining notes are on the crystal's structure and ground state.", "The gap depends on the magnetic order: on the k-points of the final runs in r²SCAN, an order with opposed spins at +5.1 meV per Cr has a gap about 0.7 eV wider than the given order's.", "Without a U, the gap in r²SCAN of a compound with moments on an open d shell can be several times too narrow."]}, "run_times": {"this_property": ["r²SCAN finite-difference Γ-point phonons with their ground state (14 atoms, 5×5×5 k-mesh, spin-polarised): 3.0 min on 16 vCPUs (Intel Xeon).", "PBEsol single point (14 atoms, 4×4×4 k-mesh, spin-polarised): 15 s on 4 vCPUs (Intel Xeon).", "Together these used 50 vCPU-minutes."]}}